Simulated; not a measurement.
{"formula": "Nb14MoZn", "space_group": "P4/mmm", "property": "Bader charges", "method": {"name": "r²SCAN, with Bader's analysis of the density", "program": "our DFT code", "known_error": "In our tests on over 100 crystals, our DFT code's and VASP's mean charges of an element differed by 0.01 e in the median, and by about 0.3 e at most, in perchlorates, where our DFT code's match a calculation with all the electrons."}, "notes": ["Sites are numbered by element in the order of the structure's list, and are given only where an element's atoms differ by 0.05 e or more.", "A Bader charge is not an oxidation state: in a salt it's usually smaller, and in an alloy it also counts how the atoms share the space.", "Our own script averages the atoms' charges, and gives any maximum of the density on a bond between two like atoms of a non-metal or metalloid to those atoms.", "Electrons between the atoms, as in an electride, count as an atom's unless the density has a maximum there."], "structure": {"cell": {"a": 6.548, "c": 6.589}, "sites": [["Nb", "1a", 0, 0, 0], ["Nb", "1c", 0.5, 0.5, 0], ["Nb", "2e", 0, 0.5, 0.5], ["Nb", "2f", 0, 0.5, 0], ["Nb", "8r", 0.2452, 0.2452, 0.2512], ["Mo", "1b", 0, 0, 0.5], ["Zn", "1d", 0.5, 0.5, 0.5]], "relaxed_in": "r²SCAN", "starting_structure": "a calculated one from the Alexandria database"}, "values": {"mean_charges_e": {"Nb": 0.1, "Mo": -0.66, "Zn": -0.71}, "charges_of_unlike_sites_e": {"Nb1": -0.06, "Nb2": -0.03, "Nb3": 0.01, "Nb4": 0.08, "Nb5": 0.16}, "mean_basin_volumes_Å3": {"Nb": 17.6, "Mo": 19.0, "Zn": 17.2}}, "ground_state": {"method": "r²SCAN", "program": "our DFT code", "energy_above_hull_meV_per_atom": 35, "magnetic_order": "none"}, "run_times": {"this_property": ["Our DFT code, r²SCAN single point with Bader charges (16 atoms, 686 k-points): 26 s on 16 vCPUs (AMD EPYC)."]}}